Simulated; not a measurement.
{"formula": "ZnCoP2O7", "space_group": "P2_1/c", "property": "phonon spectrum", "method": {"name": "harmonic phonons by finite displacements in r²SCAN+U", "program": "The DFT code for the forces and phonopy 4.13 for the interpolation, with our own scripts for the force constants and sums", "known_error": "In our tests of r²SCAN on magnetic insulators, mostly with a U, the highest optical frequency at Γ, without any longitudinal shift, was typically 1% from the measured one and at worst 35% (17 crystals), and the entropy, which lacks the spins' part, up to 22% too low (4)."}, "notes": ["The force constants are from frozen waves at 8 distinct wavevectors, on a superlattice that is at least 13 Å across.", "The LO–TO splitting is from Born charges and ε∞ found by perturbation theory with PBEsol+U, on the crystal as relaxed in PBEsol+U, with a U of 3.32 eV on Co, so the longitudinal modes and the highest frequency are less sure than the rest.", "The optical frequencies at Γ are without the shift of the longitudinal modes.", "The sums over the modes are given whether or not the crystal survives to each temperature, and leave out anharmonicity, thermal expansion and the spins' part.", "An instability between the calculated wavevectors could be missed, as could a weak one to a uniform strain.", "The Debye temperature is that of a Debye spectrum with the same mean frequency, and can lie far from the usual one, which rests on the sound waves.", "The dispersion's lines are in the reciprocal axes of the conventional cell, and run from Γ up to the wave that doubles the primitive cell. A point with * is interpolated, which is least sure for the lowest branches, and can make a real mode imaginary. At ζ = 0 the longitudinal modes have their shift for that direction. Only the lowest and the highest modes are listed, and … stands for the rest.", "Wavevectors q are in the reciprocal axes of the conventional cell.", "The remaining notes are on the crystal's structure and ground state.", "In our tests on oxides, the gap in r²SCAN with a U missed measured ones by 0.5 eV on average, and was about as often too wide as too narrow.", "r²SCAN+U can choose the wrong magnetic order, or give one to a crystal that really has none."], "caution": "The crystal's structure or ground state is in some doubt; see the notes after the results.", "values": {"has_imaginary_modes": false, "highest_frequency_cm-1": 1236, "optical_frequencies_at_gamma_cm-1": [71, 97, 98, 98, 110, 110, 115, 115, 121, 125, 125, 130, 133, 134, 143, 149, 151, 153, 160, 160, 168, 168, 169, 177, 181, 186, 188, 190, 195, 198, 209, 212, 213, 213, 215, 223, 226, 227, 229, 234, 239, 241, 256, 256, 258, 266, 274, 275, 282, 286, 290, 291, 306, 316, 321, 340, 343, 348, 349, 363, 366, 375, 389, 404, 405, 408, 413, 414, 418, 426, 439, 440, 451, 479, 484, 486, 490, 514, 517, 518, 521, 521, 534, 546, 549, 550, 554, 558, 564, 565, 570, 577, 583, 592, 596, 600, 613, 725, 729, 732, 741, 930, 942, 947, 953, 1026, 1027, 1032, 1037, 1044, 1044, 1051, 1052, 1056, 1056, 1059, 1071, 1074, 1077, 1078, 1084, 1102, 1102, 1140, 1151, 1169, 1175, 1197, 1228], "highest_longitudinal_frequency_at_gamma_cm-1": 1233, "frequencies_at_zone_boundary_cm-1": {"q = (0, 1/2, 0)": [60, 60, 76, 76, 83, 83, 104, 104, 115, 115, 117, 117, 128, 128, 132, 132, 138, 138, 145, 145, 154, 154, 166, 166, 172, 172, 178, 178, 192, 192, 199, 199, 200, 200, 209, 209, 215, 215, 223, 223, 226, 226, 244, 244, 254, 254, 256, 256, 267, 267, 272, 272, 287, 287, 307, 307, 329, 329, 339, 339, 355, 355, 365, 365, 384, 384, 405, 405, 408, 408, 416, 416, 432, 432, 443, 443, 482, 482, 489, 489, 518, 518, 518, 518, 527, 527, 549, 549, 553, 553, 562, 562, 570, 570, 576, 576, 602, 602, 609, 609, 730, 730, 737, 737, 938, 938, 949, 949, 1027, 1027, 1035, 1035, 1041, 1041, 1054, 1054, 1066, 1066, 1072, 1072, 1074, 1074, 1086, 1086, 1108, 1108, 1131, 1131, 1194, 1194, 1235, 1235], "q = (0, 0, 1/2)": [68, 68, 74, 74, 93, 93, 99, 99, 110, 110, 125, 125, 134, 134, 136, 136, 144, 144, 147, 147, 152, 152, 161, 161, 163, 163, 179, 179, 191, 191, 196, 196, 201, 201, 202, 202, 219, 219, 226, 226, 226, 226, 237, 237, 251, 251, 255, 255, 267, 267, 282, 282, 291, 291, 301, 301, 323, 323, 345, 345, 346, 346, 357, 357, 392, 392, 396, 396, 410, 410, 416, 416, 436, 436, 446, 446, 483, 483, 490, 490, 514, 514, 521, 521, 545, 545, 549, 549, 554, 554, 565, 565, 572, 572, 581, 581, 596, 596, 607, 607, 726, 726, 736, 736, 940, 940, 957, 957, 1027, 1027, 1035, 1035, 1038, 1038, 1051, 1051, 1062, 1062, 1072, 1072, 1076, 1076, 1099, 1099, 1121, 1121, 1158, 1158, 1171, 1171, 1212, 1212], "q = (1/2, 0, 1/2)": [75, 75, 86, 86, 94, 94, 98, 98, 105, 105, 118, 118, 123, 123, 129, 129, 137, 137, 153, 153, 155, 155, 169, 169, 172, 172, 179, 179, 181, 181, 191, 191, 195, 195, 204, 204, 213, 213, 221, 221, 230, 230, 236, 236, 244, 244, 254, 254, 269, 269, 270, 270, 294, 294, 310, 310, 322, 322, 341, 341, 354, 354, 359, 359, 396, 396, 402, 402, 412, 412, 419, 419, 433, 433, 449, 449, 476, 476, 487, 487, 510, 510, 516, 516, 540, 540, 544, 544, 557, 557, 563, 563, 576, 576, 581, 581, 593, 593, 605, 605, 728, 728, 736, 736, 947, 947, 974, 974, 1022, 1022, 1030, 1030, 1042, 1042, 1049, 1049, 1058, 1058, 1065, 1065, 1076, 1076, 1091, 1091, 1112, 1112, 1148, 1148, 1187, 1187, 1224, 1224], "q = (1/2, 0, 0)": [82, 84, 84, 94, 102, 103, 103, 106, 112, 112, 113, 115, 117, 124, 129, 136, 139, 141, 142, 147, 151, 157, 161, 169, 171, 172, 178, 180, 183, 184, 188, 194, 196, 199, 204, 208, 218, 218, 223, 224, 230, 230, 232, 234, 235, 240, 246, 255, 258, 259, 264, 287, 292, 294, 306, 308, 319, 331, 334, 345, 348, 357, 362, 364, 392, 394, 395, 405, 414, 415, 427, 429, 436, 437, 438, 447, 476, 478, 485, 490, 514, 514, 517, 517, 529, 531, 533, 542, 555, 558, 558, 565, 567, 581, 593, 596, 598, 605, 606, 608, 723, 728, 734, 742, 949, 961, 972, 975, 1019, 1022, 1030, 1033, 1036, 1040, 1053, 1055, 1062, 1062, 1065, 1068, 1068, 1082, 1091, 1092, 1098, 1117, 1118, 1179, 1180, 1184, 1213, 1228], "q = (0, 1/2, 1/2)": [83, 83, 84, 84, 92, 92, 98, 98, 113, 113, 116, 116, 131, 131, 137, 137, 141, 141, 142, 142, 152, 152, 162, 162, 177, 177, 181, 181, 189, 189, 193, 193, 197, 197, 206, 206, 207, 207, 226, 226, 227, 227, 245, 245, 248, 248, 258, 258, 272, 272, 279, 279, 297, 297, 300, 300, 334, 334, 334, 334, 350, 350, 351, 351, 391, 391, 394, 394, 411, 411, 411, 411, 433, 433, 445, 445, 487, 487, 489, 489, 515, 515, 519, 519, 544, 544, 546, 546, 562, 562, 565, 565, 565, 565, 573, 573, 606, 606, 607, 607, 731, 731, 732, 732, 941, 941, 948, 948, 1029, 1029, 1033, 1033, 1040, 1040, 1056, 1056, 1058, 1058, 1071, 1071, 1079, 1079, 1095, 1095, 1115, 1115, 1127, 1127, 1206, 1206, 1216, 1216], "q = (1/2, 1/2, 1/2)": [83, 83, 88, 88, 96, 96, 105, 105, 105, 105, 114, 114, 120, 120, 134, 134, 137, 137, 152, 152, 155, 155, 164, 164, 176, 176, 178, 178, 182, 182, 188, 188, 199, 199, 212, 212, 215, 215, 219, 219, 234, 234, 238, 238, 248, 248, 255, 255, 263, 263, 273, 273, 284, 284, 302, 302, 331, 331, 333, 333, 356, 356, 359, 359, 398, 398, 400, 400, 412, 412, 417, 417, 432, 432, 446, 446, 478, 478, 486, 486, 510, 510, 512, 512, 540, 540, 545, 545, 565, 565, 568, 568, 572, 572, 574, 574, 599, 599, 605, 605, 730, 730, 735, 735, 955, 955, 963, 963, 1022, 1022, 1030, 1030, 1038, 1038, 1053, 1053, 1062, 1062, 1066, 1066, 1077, 1077, 1084, 1084, 1121, 1121, 1132, 1132, 1210, 1210, 1212, 1212], "q = (1/2, 1/2, 0)": [83, 83, 88, 88, 100, 100, 104, 104, 115, 115, 122, 122, 131, 131, 133, 133, 139, 139, 144, 144, 157, 157, 161, 161, 171, 171, 181, 181, 182, 182, 195, 195, 200, 200, 209, 209, 212, 212, 218, 218, 226, 226, 234, 234, 243, 243, 253, 253, 267, 267, 273, 273, 287, 287, 304, 304, 326, 326, 338, 338, 354, 354, 359, 359, 395, 395, 403, 403, 410, 410, 428, 428, 433, 433, 444, 444, 477, 477, 488, 488, 511, 511, 516, 516, 531, 531, 536, 536, 561, 561, 563, 563, 577, 577, 594, 594, 600, 600, 607, 607, 724, 724, 739, 739, 953, 953, 967, 967, 1019, 1019, 1034, 1034, 1038, 1038, 1055, 1055, 1061, 1061, 1064, 1064, 1080, 1080, 1087, 1087, 1105, 1105, 1142, 1142, 1206, 1206, 1215, 1215]}, "dispersion_cm-1": {"(ζ, 0, 0)": {"ζ = 0": [0, 0, 0, 71, 97, 98, 98, 110, 112, 115, 115, 122, 125, 125, 130, 133, 134, "…", 1151, 1169, 1175, 1216, 1228], "ζ = 1/4*": [41, 49, 80, 87, 103, 104, 105, 108, 111, 113, 113, 120, 122, 130, 130, "…", 1163, 1179, 1188, 1215, 1224], "ζ = 1/2": [81, 84, 84, 94, 102, 103, 103, 106, 112, 112, 113, 115, 117, 124, 129, "…", 1179, 1180, 1184, 1213, 1228]}, "(0, ζ, 0)": {"ζ = 0": [0, 0, 0, 71, 97, 98, 98, 110, 110, 115, 115, 121, 125, 125, 131, 133, 134, "…", 1151, 1175, 1197, 1228, 1233], "ζ = 1/4*": [30, 40, 67, 75, 89, 90, 101, 109, 111, 112, 113, 116, 123, 125, 129, "…", 1143, 1183, 1198, 1231, 1235], "ζ = 1/2": [60, 60, 76, 76, 83, 83, 104, 104, 115, 115, 117, 117, 128, 128, 132, 132, 138, 138, 145, 145, 154, 154, 166, 166, 172, 172, 178, 178, 192, 192, "…", 1086, 1086, 1108, 1108, 1131, 1131, 1194, 1194, 1235, 1235]}, "(0, 0, ζ)": {"ζ = 0": [0, 0, 0, 71, 97, 98, 98, 110, 115, 115, 115, 122, 125, 125, 130, 133, 134, "…", 1156, 1169, 1175, 1197, 1228], "ζ = 1/4*": [37, 37, 63, 80, 87, 98, 103, 103, 108, 115, 123, 124, 127, 128, 130, "…", 1157, 1169, 1173, 1202, 1223], "ζ = 1/2": [68, 68, 74, 74, 93, 93, 99, 99, 110, 110, 125, 125, 133, 133, 136, 136, 144, 144, 147, 147, 152, 152, 161, 161, 163, 163, 179, 179, 191, 191, "…", 1099, 1099, 1121, 1121, 1158, 1158, 1171, 1171, 1212, 1212]}}, "density_of_states": {"bin_width_cm-1": 100, "percent_of_modes": [5, 20, 16, 9, 10, 13, 2, 3, 0, 3, 12, 4, 2]}, "mean_frequency_cm-1": 486, "mean_frequency_by_element_cm-1": {"Zn": 177, "Co": 193, "P": 646, "O": 526}, "debye_temperature_of_the_mean_frequency_K": 931, "widest_gap_cm-1": 188, "branch_groups": [{"branches": 64, "range_cm-1": [0, 366], "kinetic_energy_percent": {"O": 52, "Co": 18, "Zn": 18, "P": 11}}, {"branches": 12, "range_cm-1": [375, 452], "kinetic_energy_percent": {"O": 89}}, {"branches": 4, "range_cm-1": [475, 491], "kinetic_energy_percent": {"O": 89}}, {"branches": 20, "range_cm-1": [510, 621], "kinetic_energy_percent": {"O": 74, "P": 25}}, {"branches": 4, "range_cm-1": [722, 742], "kinetic_energy_percent": {"P": 53, "O": 46}}, {"branches": 4, "range_cm-1": [930, 995], "kinetic_energy_percent": {"O": 82, "P": 18}}, {"branches": 24, "range_cm-1": [1019, 1236], "kinetic_energy_percent": {"O": 68, "P": 32}}], "zero_point_energy_meV_per_atom": 90.3, "vibrational_free_energy_meV_per_atom": {"50 K": 90, "100 K": 89, "200 K": 81, "298 K": 67, "600 K": -7, "1000 K": -157}, "vibrational_entropy_J_per_K_mol_atoms": {"50 K": 0.9, "100 K": 4.0, "200 K": 10.7, "298 K": 16.6, "600 K": 30.0, "1000 K": 41.6}, "isochoric_heat_capacity_J_per_K_mol_atoms": {"50 K": 2.4, "100 K": 6.8, "200 K": 12.8, "298 K": 16.4, "600 K": 21.6, "1000 K": 23.5}, "isochoric_specific_heat_at_298_K_J_per_g_K": 0.606, "mean_on_site_force_constant_N_per_m": {"Zn": 156, "Co": 157, "P": 1008, "O": 366}, "rms_displacement_along_one_axis_at_298_K_Å": {"Zn": 0.084, "Co": 0.077, "P": 0.066, "O": 0.091}, "rms_displacement_along_one_axis_at_0_K_Å": {"Zn": 0.043, "Co": 0.042, "P": 0.039, "O": 0.057}, "rms_displacement_by_axis_at_298_K_Å": {"Zn": {"a": 0.076, "b": 0.073, "c": 0.094}, "Co": {"a": 0.076, "b": 0.071, "c": 0.086}, "P": {"a": 0.063, "b": 0.066, "c": 0.067}, "O": {"a": 0.089, "b": 0.086, "c": 0.095}}}, "structure": {"cell": {"a": 6.991, "b": 8.36, "c": 9.011, "beta": 113.16}, "sites": [["Zn", "4e", 0.1947, 0.058, 0.3161], ["Co", "4e", 0.2685, 0.0737, 0.8926], ["P", "4e", 0.0321, 0.7236, 0.9681], ["P", "4e", 0.4385, 0.7318, 0.258], ["O", "4e", 0.0179, 0.0899, 0.6566], ["O", "4e", 0.0543, 0.6135, 0.3997], ["O", "4e", 0.1237, 0.2317, 0.4515], ["O", "4e", 0.2493, 0.6692, 0.0999], ["O", "4e", 0.3803, 0.2398, 0.2965], ["O", "4e", 0.385, 0.61, 0.8097], ["O", "4e", 0.474, 0.5985, 0.3818]], "relaxed_in": "r²SCAN+U (U = 2.3 eV on Co)", "starting_structure": "a calculated one from the Materials Project"}, "ground_state": {"method": "r²SCAN+U", "program": "dft", "energy_above_hull_meV_per_atom": 0, "magnetic_order": "antiferromagnetic"}, "notes_on_the_results": {"notes": ["The zone's boundary is listed only where a wave doubles the cell. The softest mode there has 39% of its kinetic energy on O, 22% on Zn, 21% on P and 18% on Co. O moves furthest.", "The forces are those of its calculated antiferromagnetic order at 0 K.", "The remaining notes are on the crystal's structure and ground state.", "Learned potentials relaxed some other structures of this formula and put them higher, and DFT didn't calculate them, so one may still be lower."]}, "run_times": {"this_property": ["r²SCAN+U single point, 298 runs (spin-polarised): from 47 s (44 atoms, 32 k-points) to 3.8 min (88 atoms, 16 k-points) on 16 vCPUs, summing to 9.4 h.", "PBEsol+U single point, 3 runs (44 atoms, spin-polarised): from 19 s (24 k-points) to 41 s (72 k-points) on 16 vCPUs (AMD EPYC), summing to 88 s.", "PBEsol+U search for the lowest filling of the orbitals (44 atoms, 6 k-points, spin-polarised, light settings): 9.4 min on 4 vCPUs (AMD EPYC).", "PBEsol+U relaxation (44 atoms, 24 k-points, spin-polarised, 7 steps): 47 s on 16 vCPUs (AMD EPYC).", "PBEsol+U single point with band energies, 2 runs (44 atoms, 72 k-points, spin-polarised): 97 s (bands at 67 k-points) and 2.3 min (bands at 108 k-points) on 16 vCPUs (AMD EPYC).", "PBEsol+U DFPT permittivity and Born charges with their ground state (44 atoms, 24 k-points, spin-polarised): 21 min on 16 vCPUs (AMD EPYC).", "phonopy, phonon spectrum and thermal properties from given force constants (44 atoms): 15 s on 4 vCPUs (AMD EPYC).", "phonopy, phonon density of states from given force constants (44 atoms): 5 s on 4 vCPUs (AMD EPYC).", "phonopy, phonon dispersion from given force constants (44 atoms): 2 s on 4 vCPUs (AMD EPYC).", "Together these used 158 vCPU-hours."]}}